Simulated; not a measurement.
{"step": "SiH3CH3* → CH3* + SiH3*", "covered_by": "CH3CH(CH3)O*, 6 in the cell, or 4.4 a nm²", "face": "C54-TiSi₂(111)", "about": "Part of a network of reactions for the thermal atomic layer deposition of TiSi2 on itself. The slab was cut from the crystal at rev-vdW-DF2's lattice (a = 4.805, b = 8.267, c = 8.541 Å), and is 6.9 Å thick, with its lowest 42% of atoms held and Si outermost. In rev-vdW-DF2 it had the lowest surface energy of 26 endings of 9 low-index faces that aren't polar, each in its smallest cell, at chemical potentials midway between those of the film's equilibria with its two neighbouring solids. In rev-vdW-DF2's tests of this slab with Cl, CO and an adatom, a finer k-mesh than the energies' moved an energy of adsorption by up to 0.01 eV (1.1%), a wider cell (where the site was the same) by 0.006 eV (0.5%), and more held layers by 0.04 eV (3.5%), where the percentages are of those energies' mean size. The film is taken to be this form of the crystal, though it may grow in another, or be amorphous.", "method": "Plane-wave PAW DFT in our DFT code. rev-vdW-DF2 made the structures and vibrations, from starts that learned potentials proposed, and r²SCAN+rVV10, optB88-vdW and RPBE are single points on those structures. optB88-vdW is close kin to rev-vdW-DF2, so their agreement shows little. RPBE has no dispersion, so it binds large fragments too weakly, to the slab and to each other. A star marks what is adsorbed. Energies are electronic, with no zero-point energy unless they say so. PET-MAD ran with D3 dispersion. The slab is Ti24Si48, with its lowest 30 atoms held, in a cell of 1.36 nm² by 25 Å, with a dipole correction. Its k-mesh is 2×2 shifted for structures and 3×3 for energies, which are extrapolated from a Gaussian smearing of 0.2 eV. Each energy had a search for lower electronic states. rev-vdW-DF2's also tested for a magnet, and the other methods have spin only where it found one. In a bond or a structure the slab's atoms are marked (s) and the layer's (l), and z is from the slab's highest atom under the layer alone. Atoms count as bonded within 1.22 times the sum of their covalent radii plus 0.1 Å, and hollows of different stacking aren't told apart. Wavenumbers are with the slab held still, so by the reduced mass the stretch of a bond to one of its atoms is too low, by up to about half where that atom is much the lighter. The layer is held still too, so the stretch of a heavy atom's bond to one of its light atoms can be several times too low. The layer's copies are spectators, and whatever the equation names is added to them. Every structure has that same count, which stay whole on the slab but are arranged anew, and its energy is taken against the layer alone, as its own search arranged it, which needn't be the lowest way. What is added can squeeze the spectators into the rest of a small cell, which can cost more than on a wide face at this coverage. Only a metal atom that is added, bare or in a complex, may bond to spectators, and not if one of its ligands is their like. Any other bond to one counts as another species, and so as another step. Whether such a layer would form, or last at a process's temperature, isn't tested here. Each reactant and product is at its lowest found, in a cell of its own with the whole layer. But SiH3CH3* was sought by landing the free molecule, so a lower form may lie behind a barrier. A path may pass through such a form, and the values still count from the given one.", "the_layer_alone_in_rev-vdW-DF2": {"copies_by_their_bonds": {"O to 1 Si": 3, "O to 1 Si and 1 Ti": 3}, "it_rebuilds_the_face": "It moves atoms of the slab by up to about 1.1 Å."}, "search": "The learned potential PET-MAD began 18 scans and 40 guesses with the bonds half made, tried tops in 112 further arrangements of the spectators, and refined the lowest. DFT tried 2 of its lowest paths, and a lower one may exist. Moves between sites, of the spectators too, are taken to be faster than the step.", "known_errors": ["Against 15 barriers of small molecules on Ru, Rh, Ir and NiAl, derived from measurements (three are those of functionals that match molecular beams, one of them RPBE), the mean absolute error was 0.41 eV (46% of the mean size) in rev-vdW-DF2, 0.50 (55%) in r²SCAN+rVV10, 0.35 (39%) in optB88-vdW and 0.16 (18%) in RPBE. On average rev-vdW-DF2 put the 7 from the gas 0.56 eV (77%) too low, the 5 splittings on the surface 0.29 eV (31%) too low and the 3 recombinations 0.28 eV (22%) too high. In rev-vdW-DF2, 29 differences between them of over 0.2 eV (0.87 on average) were 58% off, and 86% had the right sign. So rev-vdW-DF2 missed our pass mark (0.2 eV and 25%, with differences under 50% off and 85% right in sign). RPBE met it. Trends between faces are barely tested. No measured case had a halogen, a precursor or a large ligand, or was on Mo or a silicide.", "That check is of clean faces. Among spectators only two values were checked, water's binding among O on Ru and CO's barrier to burning among O on Rh (with 0.44 of a layer, against the measured 0.5), and the mean absolute error was 0.18 eV (20% of the mean size) in rev-vdW-DF2, 0.33 (37%) in r²SCAN+rVV10, 0.18 (21%) in optB88-vdW and 0.27 (30%) in RPBE. These are too few for a pass.", "A lower arrangement may exist. A fragment that is no step's reactant has seldom had such a start.", "Of 161 random states and tops on covered faces, a search twice as long from another seed found one lower by over 0.1 eV for 29 (18%), by 1.12 eV at most, and only a higher one for 25. It found one for 1 of the 2 that had none.", "In 14 random cases with no spin in the narrower cells, VASP's r²SCAN+rVV10 gave the saddles' heights over their two ends within 0.008 eV of this program's on average (1.0% of their mean size), and 0.04 eV at worst."], "outcome": "The top is a saddle that was converged on DFT's forces, with a negative curvature along its mode. DFT relaxations from its two sides gave the structures before and after it. Those could stop at 0.05 eV/Å, so either may be a shelf and no true minimum.", "top_above_the_reactants_eV": {"covered": {"r²SCAN+rVV10": 2.01, "optB88-vdW": 2.04, "RPBE": 2.52}, "clean": {"rev-vdW-DF2": 0.81, "r²SCAN+rVV10": 0.81, "optB88-vdW": 0.89, "RPBE": 0.86}}, "top_above_the_free_molecule_eV": {"covered": {"r²SCAN+rVV10": 1.82, "optB88-vdW": 1.75, "RPBE": 2.63, "signs": "agree"}, "clean": {"rev-vdW-DF2": 0.38, "r²SCAN+rVV10": 0.36, "optB88-vdW": 0.47, "RPBE": 1.05}}, "top_above_the_products_eV": {"covered": {"r²SCAN+rVV10": 1.19, "optB88-vdW": 1.03, "RPBE": 0.13}, "clean": {"rev-vdW-DF2": 0.74, "r²SCAN+rVV10": 0.78, "optB88-vdW": 0.76, "RPBE": 0.7}}, "reaction_energy_eV": {"covered": {"rev-vdW-DF2": 0.87, "r²SCAN+rVV10": 0.82, "optB88-vdW": 1.01, "RPBE": 2.39, "range": "1.57 eV, 123% of their mean size (0.19 eV without RPBE)", "signs": "agree"}, "clean": {"rev-vdW-DF2": 0.06, "r²SCAN+rVV10": 0.03, "optB88-vdW": 0.14, "RPBE": 0.16}}, "rise_of_the_top_from_the_clean_face_eV": {"r²SCAN+rVV10": 1.46, "optB88-vdW": 1.28, "RPBE": 1.58, "signs": "agree"}, "rates": {"about": "By transition-state theory, at kT/h over the highest in free energy of the top and the two sides, with no tunnelling, diffusion or count of equivalent paths. Where two fragments meet, a constant is per site, and is to be multiplied by both coverages. The adsorbate's atoms vibrate harmonically on a rigid slab, with imaginary modes and those under 50 cm⁻¹ raised to that, which understates the entropy of what is loosely bound. They leave out the layer's own vibrations and the entropy of its arrangements.", "°C": [200, 300, 400], "forward": {"rev-vdW-DF2_zero_point_change_to_the_top_eV": -0.02, "rev-vdW-DF2_prefactor_over_the_top_at_300_°C_per_s": "2.6e+09", "log10_rate_constant_per_s": {"rev-vdW-DF2": [-10.8, -7.4, -4.9], "r²SCAN+rVV10": [-11.7, -8.1, -5.5], "optB88-vdW": [-12.0, -8.3, -5.7], "RPBE": [-17.1, -12.6, -9.4], "range": [6.3, 5.2, 4.5], "range_without_RPBE": [1.2, 0.9, 0.8]}}, "backward": {"rev-vdW-DF2_zero_point_change_to_the_top_eV": -0.04, "rev-vdW-DF2_prefactor_over_the_top_at_300_°C_per_s": "2.5e+12", "log10_rate_constant_per_s": {"rev-vdW-DF2": [1.5, 3.4, 4.8], "r²SCAN+rVV10": [0.1, 2.3, 3.8], "optB88-vdW": [1.9, 3.7, 5.0], "RPBE": [11.4, 11.6, 11.7], "range": [11.3, 9.3, 7.9], "range_without_RPBE": [1.8, 1.4, 1.2]}}, "from_the_gas": {"about": "Of an ideal gas that is trapped at every collision, and then either leaves or takes this step, on 15 sites a nm². It assumes a free way to where the path begins, which may be a ready hole in the layer, so the real chance may be orders of magnitude lower.", "collisions_per_site_and_s_at_10_Pa": [12000.0, 11000.0, 10000.0], "log10_chance_per_collision_if_the_way_in_is_free": {"rev-vdW-DF2": [-23.8, -20.5, -18.2], "r²SCAN+rVV10": [-24.7, -21.2, -18.8], "optB88-vdW": [-24.0, -20.7, -18.3], "RPBE": [-33.4, -28.4, -24.9], "range": [9.6, 7.9, 6.7], "range_without_RPBE": [0.9, 0.7, 0.6]}}}, "in_rev-vdW-DF2": {"apart": {"SiH3CH3*": "it lies clear of the slab", "CH3*": "C to 1 Si", "SiH3*": "Si to 1 Si and 1 Ti; H to 1 Ti"}, "along_the_path": {"before": {"eV_against_the_top_on_the_structures_mesh": -0.82, "parting_C1–Si5_Å": 1.9, "bonded": "Si to 2 Si and 2 Ti; H to 1 Ti (×2)"}, "top": {"eV_against_the_top_on_the_structures_mesh": 0.0, "parting_C1–Si5_Å": 2.27, "bonded": "C to 1 Si; Si to 2 Si and 2 Ti; H to 1 Ti (×2)"}, "after": {"eV_against_the_top_on_the_structures_mesh": -0.25, "parting_C1–Si5_Å": 3.01, "bonded": "C to 1 Si; Si to 2 Si and 2 Ti; H to 1 Ti (×2)"}}, "at_the_top": {"bonds_to_the_slab_Å": {"C1–Si(s)": [2.12], "Si5–Si(s)": [2.43, 2.44], "Si5–Ti(s)": [2.5, 2.69], "H6–Ti(s)": [1.81]}, "own_bonds_Å": {"C1–H2": 1.1, "C1–H3": 1.1, "C1–H4": 1.1, "C1–Si5": 2.27, "Si5–H6": 1.72, "Si5–H7": 1.62, "Si5–H8": 1.5}, "bader_charge_e": -0.88, "bader_charges_e": {"C1": -0.66, "H2": 0.02, "H3": 0.01, "H4": 0.04, "Si5": 1.49, "H6": -0.53, "H7": -0.62, "H8": -0.63}, "work_function_eV": {"the_layer_alone": 3.34, "with_it": 3.22}, "wavenumbers_cm-1": "193i 177 224 255 284 306 405 617 643 656 665 695 765 998 1183 1219 1374 1409 1452 1524 2072 2947 3019 3045", "to_the_nearest_spectators_Å": ["H3–H(l) 1.90", "H4–H(l) 2.01", "H7–H(l) 2.11"]}}, "notes": ["SiH3CH3* is bound differently on the clean face (Si to 1 Ti; H to 1 Ti), so the two faces' values are of unlike states.", "In RPBE the reactant lies above the free molecule at this structure, so barriers and rates from that state mean little there."], "doubts": ["Some of these results are doubtful; see the notes after them."], "notes_on_the_results": {"doubts": ["SiH3CH3*, with the layer, moves an atom of the slab by about 1.1 Å, so it doesn't simply lie on the face as that was cut.", "In rev-vdW-DF2 1 of 6 starts of SiH3CH3* didn't stay as they were. The lowest of those became SiH2CH3* + H*, 1.46 eV above the given state, which may be short-lived.", "CH3*, with the layer, moves an atom of the slab by about 1.25 Å, so it doesn't simply lie on the face as that was cut.", "In rev-vdW-DF2 2 of 5 starts of CH3* didn't stay as they were. The lowest of those moved an atom of the surface by 1.9 Å, 0.23 eV above the given state.", "SiH3*, with the layer, moves an atom of the slab by about 1.16 Å, so it doesn't simply lie on the face as that was cut.", "In rev-vdW-DF2 1 of 5 starts of SiH3* didn't stay as they were. The lowest of those became SiH2* + H*, 0.58 eV below the given state, which may be short-lived.", "The top, with the layer, moves an atom of the slab by about 1.28 Å, so it doesn't simply lie on the face as that was cut."]}, "run_times": ["a search for a fragment's layers with the learned potential PET-MAD (204 atoms): 7,792 s on 16 vCPUs (AMD EPYC).", "anneals by molecular dynamics, and relaxations with a learned potential, and not DFT (138 atoms): 134 s on one shared H100.", "relaxations with a learned potential, and not DFT (138 atoms): 3 s on one shared H100.", "rev-vdW-DF2 relaxation of a slab in our DFT code, 5 runs (138 atoms): 222 to 337 s each on 16 vCPUs (AMD EPYC).", "rev-vdW-DF2 single point on a slab in our DFT code, with a search for lower electronic states, 3 runs (138 to 146 atoms): 53 to 425 s each on 16 vCPUs (AMD EPYC, Intel Xeon).", "a search for a fragment's poses with the learned potential PET-MAD (80 atoms): 201 s on 16 vCPUs (AMD EPYC).", "a search for a step's saddles with the learned potential PET-MAD, 2 runs (80 to 146 atoms): 1,254 to 3,067 s each on 16 vCPUs (AMD EPYC).", "a search for a fragment's poses among spectators with the learned potential PET-MAD (146 atoms): 4,312 s on 16 vCPUs (AMD EPYC).", "rev-vdW-DF2 search for a saddle and its ends in our DFT code, with the learned potential PET-MAD choosing the steps (146 atoms): 601 s on 16 vCPUs (AMD EPYC).", "r²SCAN+rVV10 single point on a slab in our DFT code, with a search for lower electronic states, 2 runs (138 to 146 atoms): 217 to 235 s each on 16 vCPUs (AMD EPYC, Intel Xeon).", "optB88-vdW single point on a slab in our DFT code, with a search for lower electronic states, 2 runs (138 to 146 atoms): 77 to 93 s each on 16 vCPUs (AMD EPYC).", "RPBE single point on a slab in our DFT code, with a search for lower electronic states, 2 runs (138 to 146 atoms): 62 to 65 s each on 16 vCPUs (AMD EPYC, Intel Xeon).", "rev-vdW-DF2 force constants of an adsorbate by finite differences in our DFT code, 2 runs (146 atoms): 473 to 772 s each on 16 vCPUs (Intel Xeon)."]}